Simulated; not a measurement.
{"formula": "LaCuSe2", "space_group": "P2_1/c", "property": "orbital make-up of the electronic states", "method": {"name": "r²SCAN, with Löwdin's projections of the states", "program": "our DFT code", "known_error": "In our tests on 61 crystals, our DFT code and VASP agreed within 0.05 eV on a centre and 1 point on a share nine times in ten, but another choice of orbitals often changes a share by 10 to 60% of itself, and typically moves a centre by 0.1 eV, or by 0.3 for an early metal's d and 0.7 for a metal's p."}, "notes": ["Our DFT code projects the states on free atoms' orbitals, made orthogonal by Löwdin's method, and our own script averages over energy, so counts and shares are approximate.", "A shell's centre is the mean energy of the middle 80% of its filled states, over all its element's atoms, and its marks are the means around their 10% and 90% points. Its count includes its share of the bonds, so a formally empty shell has one too.", "Energies are from the valence-band top, and states are counted down to −12 eV, or −17 for La 5d and Se 4p. A shell may have gaps between its marks, so its centre is a mean and needn't be a level. Weight in a distant band can pull a mark far out, and the centre too.", "The shares of the highest filled and the lowest empty state are means over any states that are degenerate with them. Those within 0.3 eV can differ, since a flatter band nearby can outweigh that state.", "The rest of the states lies in shells that aren't named, such as most elements' outer s, or in no orbital, as between the atoms. Most metals' empty p shells aren't projected on, so their neighbours' counts and shares take in part of that weight.", "The d shell of La is wide enough to take in part of the neighbours' states, so its weight in the filled states can be too high.", "The f shell of La is empty in the free atom, so its count is mixed in from other states, and its weight in the filled states depends much on the projection.", "r²SCAN puts the empty f levels of La too low, so their share of the lowest empty states can be too high.", "These states are calculated without spin–orbit coupling, which would split Se 4p.", "The remaining notes are on the crystal's structure and ground state.", "r²SCAN puts Cu's and Ag's filled d levels too high, so such a compound's gap is typically 0.6 to 1.1 eV too narrow, and can close."], "structure": {"cell": {"a": 6.853, "b": 7.596, "c": 7.24, "beta": 97.26}, "sites": [["La", "4e", 0.191, 0.0503, 0.2999], ["Cu", "4e", 0.4314, 0.6571, 0.452], ["Se", "4e", 0.0901, 0.7249, 0.4985], ["Se", "4e", 0.4088, 0.1144, 0.7229]], "relaxed_in": "r²SCAN", "starting_structure": "a measured one from the Crystallography Open Database"}, "values": {"filled_shells": {"La 5d": {"electrons_per_atom": 1.8, "centre_eV": null, "lower_mark_eV": null, "upper_mark_eV": -1.1}, "La 4f": {"electrons_per_atom": 0.2, "centre_eV": -1.74, "lower_mark_eV": -3.7, "upper_mark_eV": -0.6}, "Cu 3d": {"electrons_per_atom": 9.8, "centre_eV": -2.04, "lower_mark_eV": -3.5, "upper_mark_eV": -0.9}, "Se 4p": {"electrons_per_atom": 4.7, "centre_eV": -2.91, "lower_mark_eV": -4.7, "upper_mark_eV": -0.9}}, "shares_within_0.3_eV_of_the_valence_band_top_percent": {"Se 4p": 56, "Cu 3d": 33, "La 4f": 4, "La 5d": 4, "the rest": 3}, "shares_within_0.3_eV_of_the_conduction_band_bottom_percent": {"La 5d": 46, "Se 4p": 9, "La 4f": 8, "Cu 3d": 5, "the rest": 31}, "shares_of_the_highest_filled_state_percent": {"Se 4p": 64, "Cu 3d": 29, "La 4f": 3, "La 5d": 2, "the rest": 2}, "shares_of_the_lowest_empty_state_percent": {"La 5d": 47, "Se 4p": 7, "Cu 3d": 5, "La 4f": 3, "the rest": 38}}, "ground_state": {"method": "r²SCAN", "program": "our DFT code", "energy_above_hull_meV_per_atom": 0, "magnetic_order": "none"}, "notes_on_the_results": {"notes": ["Part of La 5d lies far down, among the s bands, which pull its lower mark down to −11.2 eV, and can pull its centre too, which comes out at −3.60 eV, so neither is given as a value."]}, "run_times": {"this_property": ["Our DFT code, r²SCAN single point with density of states (16 atoms, 4×4×4 k-mesh, 8×8×8 k-mesh for the density of states): 46 s on 16 vCPUs (AMD EPYC)."]}}